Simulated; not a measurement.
{"formula": "V4Rh5As5", "space_group": "I-4", "property": "spin–orbit splittings at the band edges", "method": {"name": "r²SCAN with spin–orbit coupling", "program": "dft", "known_error": "In our tests on 11 semiconductors with no atom heavier than tellurium, r²SCAN's split-off energies were typically 5% under the measured ones (in Carrier and Wei, arXiv:cond-mat/0403409), while its gaps are usually too narrow, and its spin splittings have had only one test against measurement (Sakano et al., arXiv:1205.3005)."}, "notes": ["The bands, and so the gap, were made self-consistent with spin–orbit coupling, with no atom moved.", "Coordinates of k are in the reciprocal axes of the conventional cell."], "caution": "Some of these results are doubtful; see the notes after them.", "values": {"r²SCAN_gap_without_the_coupling_eV": 0.63, "r²SCAN_gap_with_the_coupling_eV": 0.63, "valence_top_at": "zone-boundary point k = (0.5, 0, 0.5)", "conduction_bottom_at": "zone-boundary point k = (0.5, 0.5, 0)", "valence_spin_splitting_meV": 0, "valence_spin_splitting_coefficient_α_eV_Å": 0.05, "conduction_spin_splitting_meV": 0, "conduction_spin_splitting_coefficient_α_eV_Å": "under 0.05"}, "structure": {"cell": {"a": 9.044, "c": 5.782}, "sites": [["V", "8g", 0.0992, 0.2004, 0.2532], ["Rh", "2a", 0, 0, 0], ["Rh", "8g", 0.107, 0.7125, 0.4814], ["As", "2c", 0, 0.5, 0.25], ["As", "8g", 0.091, 0.2112, 0.7567]], "relaxed_in": "r²SCAN", "starting_structure": "a calculated one from the Open Quantum Materials Database"}, "ground_state": {"method": "r²SCAN", "program": "dft", "energy_above_hull_meV_per_atom": 79, "magnetic_order": "none"}, "notes_on_the_results": {"notes": ["r²SCAN's gap with the coupling, 0.63 eV, is well under HSE06's with spin–orbit coupling, 1.34, which can make the spin splittings many times too large.", "Without the coupling, neither edge is a threefold level that lies clear of the other bands, so no split-off energy is given.", "Spins at the valence edge: the band's two branches lie within 1 meV of each other. Near the zone-boundary point k = (0.5, 0, 0.5) they part by 2αk, with a linear coefficient α of 0.05 eV Å roughly along [2 −3 −3] and under 0.05 across it. The spins mix Rashba's pattern with Dresselhaus's. Their component along any one axis makes up at most 75% of their squared length, with each direction of k weighted by its splitting squared. The points that are equivalent to it, or nearly, have other axes, and over them all the share is 42%. Rashba's pattern makes up 64% of the spins' squared length, with the same weights.", "Spins at the conduction edge: the band's two branches lie within 1 meV of each other. Near the zone-boundary point k = (0.5, 0.5, 0) they have no splitting that is linear in k, or one with a coefficient under 0.05 eV Å. The fit gives about 0.046, which is too small to be resolved here.", "The remaining notes are on the crystal's structure and ground state.", "At its size, the gap in r²SCAN is typically 20 to 40% too narrow, by our tests, and can be under half the real one."]}, "run_times": {"this_property": ["r²SCAN+SOC single point with band energies (14 atoms, 81 k-points, with a search for the band edges over many further k-points): 46 s on 16 vCPUs (AMD EPYC)."]}}